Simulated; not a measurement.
{"formula": "KCdAsO4", "space_group": "R-3", "property": "effective masses", "method": {"name": "r²SCAN without spin–orbit coupling or phonons, as the bare bands' conductivity masses, averaged over each edge's carriers at 300 K", "program": "The DFT code and BoltzTraP2 26.3.1", "known_error": "We have no test on bands as narrow as its holes', whose masses depend strongly on the functional, and whose real carriers often hop as small polarons, while in our tests the electrons' masses of 12 semiconductors were 8% off HSE06's."}, "notes": ["A carrier's mass is the harmonic mean over directions.", "The distance to the next band is the least at one k-point, among the states within 0.1 eV of the edge.", "Coordinates of k are in the reciprocal axes of the conventional cell.", "The remaining notes are on the crystal's structure and ground state.", "The gap in r²SCAN is typically 20 to 30% too narrow, by our tests."], "structure": {"cell": {"a": 5.332, "c": 29.068}, "sites": [["K", "6c", 0, 0, 0.2118], ["Cd", "6c", 0, 0, 0.3395], ["As", "6c", 0, 0, 0.065], ["O", "6c", 0, 0, 0.1223], ["O", "18f", 0.0201, 0.375, 0.6208]], "relaxed_in": "r²SCAN", "starting_structure": "a calculated one from the Open Quantum Materials Database"}, "values": {"electron_mass_mₑ": 0.46, "electron_masses_by_direction_mₑ": {"in the ab plane": 0.38, "along c": 0.77}, "electron_density_of_states_mass_mₑ": 0.47, "effective_density_of_conduction_states_at_300_K_per_cm3": 8.1e+18, "conduction_bottom_at": "Γ", "distance_to_the_next_conduction_band_eV": 2.11, "hole_mass_mₑ": 10, "hole_masses_by_direction_mₑ": {"in the ab plane": 8.4, "along c": 20}, "hole_density_of_states_mass_mₑ": 13, "effective_density_of_valence_states_at_300_K_per_cm3": 1.2e+21, "valence_top_at": "near k = (0.65, −0.34, 0.9)", "distance_to_the_next_valence_band_eV": 0.0}, "ground_state": {"method": "r²SCAN", "program": "dft", "energy_above_hull_meV_per_atom": 0, "magnetic_order": "none"}, "run_times": {"this_property": ["r²SCAN single point with band energies, 2 runs (14 atoms, 49 k-points): 9 s (bands at 1 k-point) and 13 s (bands at 46 k-points) on 4 vCPUs (Intel Xeon).", "r²SCAN single point with band energies, 4 runs (14 atoms, 49 k-points): from 6 s (bands at 93 k-points) to 16 s (bands at 244 k-points) on 16 vCPUs (AMD EPYC), summing to 42 s.", "BoltzTraP2, band interpolation and Boltzmann transport (14 atoms, 6 bands, 343 irreducible k-points): 6 s on 4 vCPUs (AMD EPYC).", "Together these used 13 vCPU-minutes."]}}